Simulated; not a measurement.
{"material": "amorphous La₀.₇Al₀.₃O₁.₅ on Ge", "family": "amorphous insulators on silicon, germanium and other cubic channels", "design": {"channel": "Ge", "host": "La", "guest": "Al", "share": 0.3, "nitrogen": 0}, "what": "one periodic stack of amorphous La₀.₇Al₀.₃O₁.₅ and Ge(001), with two interfaces", "formula": "Al15La35Ge88O91", "method": "A stack is periodic, with two abrupt interfaces on Ge(001), and has no native oxide, interlayer, hydrogen or fixed charge. The insulator has just enough extra anions to take the electrons of the faces' cut bonds. The insulator was melted and quenched between the faces by the learned potential PET-MAD, with every mass set to 25 u, under restraints that keep the channel whole, its back bonds free of anions, the anions apart and the film unpolarised. Then r²SCAN relaxed it for up to about eight steps at one k-point, with the channel's inner planes held, and lined up the two sides by the potentials at their atoms. The insulator's edges are medians over 6 cells of the glass alone, which PET-MAD quenched and r²SCAN relaxed. They are from PBE0 with 1/ε∞ of exact exchange, in one snapshot of PET-MAD's zero-point and 300 K vibrations. The channel's edges are HSE06's at r²SCAN's lattice, with the valence edge raised as spin–orbit coupling raises r²SCAN's. The code is our DFT code, but for the channel's lattice and spin–orbit shift and the glass's ε∞, which are VASP's.", "check_against_measurements": {"summary": "This method failed its check, against internal photoemission from one group on 12 channels and photoemission from seven groups on silicon. Between channels, a change in the insulator's conduction edge over the channel's valence edge was 0.68 eV off (root mean square), where 0.5 was allowed and predicting no change gives 0.70. A change of insulator was 0.69 eV off for electrons, against 0.64, and 0.87 for holes, against 0.92. Without silica, both were about twice as far off as predicting no change. Against internal photoemission, the conduction edges of insulators other than silica lay 0.5 eV too low on silicon, on average, and 0.5 eV too high on germanium. Barriers for holes were 0.7 eV too high on average, and Al₂O₃'s and HfO₂'s on silicon 0.9 to 2.3 eV too high. Nine of the alloy channels weren't compared, SiGe among them. The channel's gap, which the barrier for electrons subtracts, is unchecked, as are the density, the permittivity and the bonds.", "properties": {}}, "caveats": ["The potential feels no long-range field, and it sets where the ions near the interface end up, and so the interface's dipole. Melting eight pairs again in r²SCAN moved their mean barriers by up to 0.7 eV, and the standard errors leave that out.", "A stack has a gap if r²SCAN gives it over 0.3 eV at its one k-point. The others are averaged in, and the mean is unsound if they are the majority.", "By our own rule, a cell is partly crystallised if its cations' strongest Bragg peak is over half a perfect crystal's. Glassy ones have 0.15 to 0.4 of it, and some lie between.", "The hybrid's gaps of these glasses can miss those of real films by about 2 eV either way. Silica's is 9.9 eV against a measured 8.9 (Afanas'ev and Stesmans, 2000)."], "against_photoemission": "This very pair wasn't compared. In the check's Hf₂La₂O₇ on Ge, the insulator's conduction edge over the channel's valence edge is 0.71 eV above one group's measured value, and the barrier for holes is 0.65 eV below what follows from that group's gap of the insulator. This design may miss by another amount.", "this_stack": {"electron_barrier_ev": 2.434, "hole_barrier_ev": 2.454, "r2scan_gap_at_one_k_point_ev": 0.887}, "mean_of_all_stacks": {"electron_barrier_ev": 2.825, "hole_barrier_ev": 2.063, "percent_with_a_gap": 90.0}, "partly_crystallised": false, "strongest_bragg_peak_of_the_cations": 0.232, "mean_atom_of_the_channel_faces": {"bonds_to_insulator_anions": 2.0, "bonds_to_insulator_cations": 0.0, "bonds_along_the_face": 0.0, "share_with_under_four_bonds": 0.0}, "largest_force_left_ev_angstrom": 0.091, "quench_ps": 13.8, "structure_from_learned_potential": {"lattice_angstrom": [[11.361, 0.0, 0.0], [0.0, 11.361, 0.0], [0.0, 0.0, 33.518]], "sites_fractional": [["Ge", 0.9759, 0.9856, 0.434], ["Ge", 0.2638, 0.2697, 0.4162], ["Ge", 0.9907, 0.504, 0.4245], ["Ge", 0.2937, 0.7649, 0.4292], ["Ge", 0.4801, 0.0006, 0.4268], ["Ge", 0.788, 0.2794, 0.4221], ["Ge", 0.4846, 0.4692, 0.4254], ["Ge", 0.7565, 0.7701, 0.421], ["Ge", 0.1275, 0.3921, 0.3801], ["Ge", 0.3728, 0.1241, 0.3791], ["Ge", 0.1297, 0.8721, 0.3909], ["Ge", 0.3894, 0.626, 0.3829], ["Ge", 0.6296, 0.3729, 0.3821], ["Ge", 0.889, 0.1282, 0.3829], ["Ge", 0.6227, 0.8912, 0.3826], ["Ge", 0.8744, 0.6322, 0.3812], ["Ge", 0.008, 0.2558, 0.3394], ["Ge", 0.2445, 0.9957, 0.3412], ["Ge", 0.0057, 0.7551, 0.3416], ["Ge", 0.2562, 0.5106, 0.339], ["Ge", 0.5036, 0.2485, 0.3392], ["Ge", 0.7539, 0.008, 0.3403], ["Ge", 0.5073, 0.7556, 0.3399], ["Ge", 0.7504, 0.5025, 0.3398], ["Ge", 0.125, 0.125, 0.2966], ["Ge", 0.375, 0.375, 0.2966], ["Ge", 0.125, 0.625, 0.2966], ["Ge", 0.375, 0.875, 0.2966], ["Ge", 0.625, 0.125, 0.2966], ["Ge", 0.875, 0.375, 0.2966], ["Ge", 0.625, 0.625, 0.2966], ["Ge", 0.875, 0.875, 0.2966], ["Ge", 0.0, 0.0, 0.2542], ["Ge", 0.25, 0.25, 0.2542], ["Ge", 0.0, 0.5, 0.2542], ["Ge", 0.25, 0.75, 0.2542], ["Ge", 0.5, 0.0, 0.2542], ["Ge", 0.75, 0.25, 0.2542], ["Ge", 0.5, 0.5, 0.2542], ["Ge", 0.75, 0.75, 0.2542], ["Ge", 0.125, 0.375, 0.2118], ["Ge", 0.375, 0.125, 0.2118], ["Ge", 0.125, 0.875, 0.2118], ["Ge", 0.375, 0.625, 0.2118], ["Ge", 0.625, 0.375, 0.2118], ["Ge", 0.875, 0.125, 0.2118], ["Ge", 0.625, 0.875, 0.2118], ["Ge", 0.875, 0.625, 0.2118], ["Ge", 0.0, 0.25, 0.1695], ["Ge", 0.25, 0.0, 0.1695], ["Ge", 0.0, 0.75, 0.1695], ["Ge", 0.25, 0.5, 0.1695], ["Ge", 0.5, 0.25, 0.1695], ["Ge", 0.75, 0.0, 0.1695], ["Ge", 0.5, 0.75, 0.1695], ["Ge", 0.75, 0.5, 0.1695], ["Ge", 0.125, 0.125, 0.1271], ["Ge", 0.375, 0.375, 0.1271], ["Ge", 0.125, 0.625, 0.1271], ["Ge", 0.375, 0.875, 0.1271], ["Ge", 0.625, 0.125, 0.1271], ["Ge", 0.875, 0.375, 0.1271], ["Ge", 0.625, 0.625, 0.1271], ["Ge", 0.875, 0.875, 0.1271], ["Ge", 0.9981, 0.0056, 0.0841], ["Ge", 0.2443, 0.2564, 0.0826], ["Ge", 0.9962, 0.501, 0.0849], ["Ge", 0.2499, 0.7505, 0.0863], ["Ge", 0.5025, 0.0039, 0.0828], ["Ge", 0.7499, 0.2453, 0.0823], ["Ge", 0.5001, 0.4974, 0.0836], ["Ge", 0.7503, 0.7464, 0.0847], ["Ge", 0.1153, 0.3841, 0.0393], ["Ge", 0.3768, 0.1376, 0.0415], ["Ge", 0.1256, 0.8777, 0.0458], ["Ge", 0.369, 0.6247, 0.0437], ["Ge", 0.6237, 0.3713, 0.0407], ["Ge", 0.879, 0.1226, 0.0366], ["Ge", 0.6368, 0.8748, 0.0413], ["Ge", 0.8654, 0.6149, 0.042], ["Ge", 0.9777, 0.2761, 0.9937], ["Ge", 0.2734, 0.9827, 0.0061], ["Ge", 0.0001, 0.7458, 0.008], ["Ge", 0.2093, 0.5456, 0.9999], ["Ge", 0.5062, 0.2478, 0.9951], ["Ge", 0.7941, 0.9542, 0.996], ["Ge", 0.4897, 0.761, 0.0046], ["Ge", 0.7567, 0.477, 0.9959], ["Al", 0.127, 0.7436, 0.8535], ["O", 0.1432, 0.0741, 0.6649], ["O", 0.4832, 0.0736, 0.6504], ["O", 0.2072, 0.0515, 0.8367], ["O", 0.3828, 0.353, 0.4382], ["La", 0.1402, 0.077, 0.9037], ["O", 0.9931, 0.6268, 0.7385], ["O", 0.8591, 0.8789, 0.4449], ["O", 0.955, 0.0102, 0.8892], ["O", 0.5107, 0.0747, 0.4718], ["O", 0.7468, 0.9823, 0.9459], ["La", 0.1466, 0.7611, 0.7238], ["La", 0.1043, 0.2621, 0.6356], ["O", 0.8446, 0.1188, 0.8238], ["O", 0.7443, 0.7362, 0.6843], ["O", 0.1596, 0.6691, 0.5991], ["O", 0.9001, 0.3805, 0.7219], ["O", 0.0771, 0.251, 0.8659], ["La", 0.311, 0.0065, 0.6951], ["O", 0.5041, 0.1223, 0.5632], ["La", 0.0067, 0.0024, 0.8148], ["O", 0.5543, 0.634, 0.7181], ["O", 0.7747, 0.641, 0.858], ["O", 0.4066, 0.6511, 0.8819], ["O", 0.2424, 0.0111, 0.9562], ["O", 0.0228, 0.5167, 0.5575], ["O", 0.6674, 0.6609, 0.6155], ["La", 0.8622, 0.2077, 0.889], ["O", 0.2931, 0.6809, 0.4736], ["O", 0.1813, 0.8478, 0.8877], ["Al", 0.5167, 0.1777, 0.612], ["La", 0.8652, 0.4701, 0.5172], ["O", 0.3389, 0.7807, 0.5508], ["O", 0.7336, 0.1763, 0.751], ["La", 0.616, 0.4602, 0.6021], ["O", 0.6874, 0.7223, 0.4645], ["O", 0.479, 0.586, 0.6484], ["O", 0.0356, 0.179, 0.7692], ["O", 0.686, 0.3918, 0.5415], ["O", 0.2677, 0.4965, 0.9547], ["O", 0.5235, 0.8295, 0.6601], ["La", 0.8677, 0.2927, 0.7858], ["O", 0.2094, 0.3502, 0.5846], ["O", 0.3895, 0.8827, 0.4484], ["O", 0.1998, 0.7506, 0.8062], ["La", 0.1457, 0.6698, 0.5254], ["Al", 0.8102, 0.8598, 0.6628], ["O", 0.0138, 0.0482, 0.5784], ["Al", 0.598, 0.6904, 0.6656], ["O", 0.6636, 0.2263, 0.6198], ["O", 0.674, 0.5317, 0.9572], ["O", 0.7301, 0.9917, 0.669], ["La", 0.8542, 0.8398, 0.8996], ["O", 0.5415, 0.4883, 0.4734], ["Al", 0.7999, 0.7093, 0.5951], ["O", 0.3098, 0.3888, 0.8767], ["O", 0.8886, 0.9048, 0.7687], ["La", 0.7614, 0.8554, 0.5144], ["O", 0.7796, 0.065, 0.5337], ["O", 0.4534, 0.878, 0.8502], ["La", 0.8785, 0.6988, 0.7935], ["O", 0.9046, 0.8406, 0.9765], ["La", 0.4854, 0.6613, 0.5118], ["O", 0.5397, 0.3148, 0.708], ["La", 0.497, 0.2797, 0.8702], ["La", 0.3061, 0.5382, 0.8251], ["O", 0.4126, 0.3212, 0.8068], ["La", 0.1317, 0.4227, 0.9035], ["O", 0.2073, 0.0498, 0.5269], ["O", 0.5498, 0.0958, 0.8264], ["O", 0.6668, 0.1856, 0.9023], ["O", 0.7577, 0.2136, 0.4692], ["O", 0.2951, 0.5773, 0.7245], ["Al", 0.0473, 0.5629, 0.6068], ["O", 0.7094, 0.5202, 0.7906], ["La", 0.1053, 0.4405, 0.7277], ["Al", 0.6169, 0.6236, 0.7663], ["O", 0.9599, 0.8726, 0.6768], ["O", 0.3291, 0.1052, 0.7587], ["O", 0.5696, 0.8384, 0.5281], ["La", 0.3599, 0.8404, 0.9173], ["La", 0.0662, 0.867, 0.6166], ["O", 0.6908, 0.9001, 0.8599], ["La", 0.3207, 0.9228, 0.7975], ["O", 0.0354, 0.2361, 0.9466], ["O", 0.3695, 0.3117, 0.5274], ["La", 0.5101, 0.1977, 0.7619], ["O", 0.6809, 0.7563, 0.783], ["Al", 0.625, 0.0807, 0.9377], ["O", 0.7205, 0.4524, 0.6603], ["Al", 0.56, 0.9863, 0.863], ["La", 0.8682, 0.5621, 0.6827], ["La", 0.4085, 0.9734, 0.5281], ["O", 0.5044, 0.7193, 0.9541], ["O", 0.9791, 0.7959, 0.844], ["O", 0.824, 0.3768, 0.85], ["O", 0.4427, 0.3215, 0.6134], ["La", 0.5544, 0.2676, 0.5061], ["O", 0.2278, 0.8334, 0.6595], ["La", 0.2142, 0.2378, 0.806], ["Al", 0.0654, 0.9926, 0.5319], ["O", 0.6026, 0.128, 0.9861], ["Al", 0.8646, 0.1568, 0.5037], ["O", 0.224, 0.3203, 0.6894], ["O", 0.0262, 0.5602, 0.4718], ["O", 0.3519, 0.8141, 0.7367], ["O", 0.1407, 0.9479, 0.7441], ["Al", 0.3557, 0.386, 0.5731], ["O", 0.9261, 0.6561, 0.62], ["O", 0.4708, 0.6366, 0.7878], ["O", 0.8773, 0.3997, 0.4415], ["O", 0.1581, 0.4297, 0.7917], ["O", 0.3768, 0.8682, 0.993], ["La", 0.5759, 0.7111, 0.8497], ["O", 0.0484, 0.841, 0.5374], ["O", 0.5091, 0.0116, 0.9119], ["La", 0.7054, 0.9807, 0.7794], ["O", 0.1353, 0.5931, 0.8664], ["O", 0.9148, 0.1818, 0.6549], ["O", 0.8215, 0.862, 0.6079], ["Al", 0.5758, 0.9694, 0.677], ["Al", 0.7277, 0.4946, 0.8457], ["O", 0.1004, 0.652, 0.9801], ["O", 0.8002, 0.6731, 0.5447], ["O", 0.8673, 0.3784, 0.9745], ["La", 0.9918, 0.0571, 0.7109], ["La", 0.4007, 0.4229, 0.6822], ["O", 0.5511, 0.9994, 0.7283], ["O", 0.4681, 0.3067, 0.9482], ["La", 0.812, 0.087, 0.6014], ["O", 0.1784, 0.2146, 0.4545], ["O", 0.9771, 0.0453, 0.4867], ["La", 0.4767, 0.5191, 0.9324], ["La", 0.1657, 0.2536, 0.52], ["O", 0.4174, 0.5299, 0.5671], ["O", 0.0477, 0.4735, 0.6498], ["La", 0.3589, 0.7204, 0.616], ["Al", 0.4105, 0.6734, 0.7385], ["O", 0.9487, 0.2712, 0.5231], ["La", 0.738, 0.267, 0.6862], ["O", 0.5866, 0.4715, 0.8672]]}, "structure_after_r2scan": {"lattice_angstrom": [[11.361, 0.0, 0.0], [0.0, 11.361, 0.0], [0.0, 0.0, 33.518]], "sites_fractional": [["Ge", 0.9705, 0.9824, 0.4307], ["Ge", 0.264, 0.2679, 0.4165], ["Ge", 0.986, 0.4968, 0.423], ["Ge", 0.2901, 0.7603, 0.427], ["Ge", 0.4752, 0.9965, 0.424], ["Ge", 0.7816, 0.2739, 0.4201], ["Ge", 0.4835, 0.4683, 0.4226], ["Ge", 0.7588, 0.7631, 0.4184], ["Ge", 0.1278, 0.3887, 0.3802], ["Ge", 0.368, 0.122, 0.378], ["Ge", 0.1271, 0.8702, 0.3905], ["Ge", 0.3857, 0.6242, 0.3812], ["Ge", 0.6273, 0.3712, 0.3805], ["Ge", 0.8864, 0.1265, 0.3816], ["Ge", 0.6222, 0.8866, 0.3822], ["Ge", 0.876, 0.6276, 0.3792], ["Ge", 0.0076, 0.2545, 0.3388], ["Ge", 0.2421, 0.9933, 0.3399], ["Ge", 0.0049, 0.7538, 0.3404], ["Ge", 0.2536, 0.5078, 0.338], ["Ge", 0.5008, 0.2464, 0.3383], ["Ge", 0.752, 0.0052, 0.3393], ["Ge", 0.5057, 0.7538, 0.3388], ["Ge", 0.7494, 0.5001, 0.3385], ["Ge", 0.125, 0.125, 0.2966], ["Ge", 0.375, 0.375, 0.2966], ["Ge", 0.125, 0.625, 0.2966], ["Ge", 0.375, 0.875, 0.2966], ["Ge", 0.625, 0.125, 0.2966], ["Ge", 0.875, 0.375, 0.2966], ["Ge", 0.625, 0.625, 0.2966], ["Ge", 0.875, 0.875, 0.2966], ["Ge", 0.0, 0.0, 0.2542], ["Ge", 0.25, 0.25, 0.2542], ["Ge", 0.0, 0.5, 0.2542], ["Ge", 0.25, 0.75, 0.2542], ["Ge", 0.5, 0.0, 0.2542], ["Ge", 0.75, 0.25, 0.2542], ["Ge", 0.5, 0.5, 0.2542], ["Ge", 0.75, 0.75, 0.2542], ["Ge", 0.125, 0.375, 0.2118], ["Ge", 0.375, 0.125, 0.2118], ["Ge", 0.125, 0.875, 0.2118], ["Ge", 0.375, 0.625, 0.2118], ["Ge", 0.625, 0.375, 0.2118], ["Ge", 0.875, 0.125, 0.2118], ["Ge", 0.625, 0.875, 0.2118], ["Ge", 0.875, 0.625, 0.2118], ["Ge", 0.0, 0.25, 0.1695], ["Ge", 0.25, 0.0, 0.1695], ["Ge", 0.0, 0.75, 0.1695], ["Ge", 0.25, 0.5, 0.1695], ["Ge", 0.5, 0.25, 0.1695], ["Ge", 0.75, 0.0, 0.1695], ["Ge", 0.5, 0.75, 0.1695], ["Ge", 0.75, 0.5, 0.1695], ["Ge", 0.125, 0.125, 0.1271], ["Ge", 0.375, 0.375, 0.1271], ["Ge", 0.125, 0.625, 0.1271], ["Ge", 0.375, 0.875, 0.1271], ["Ge", 0.625, 0.125, 0.1271], ["Ge", 0.875, 0.375, 0.1271], ["Ge", 0.625, 0.625, 0.1271], ["Ge", 0.875, 0.875, 0.1271], ["Ge", 0.9984, 0.0052, 0.0846], ["Ge", 0.2452, 0.2551, 0.0833], ["Ge", 0.9961, 0.4998, 0.0852], ["Ge", 0.2494, 0.7514, 0.0869], ["Ge", 0.503, 0.0034, 0.083], ["Ge", 0.7504, 0.243, 0.083], ["Ge", 0.5, 0.4964, 0.0845], ["Ge", 0.7492, 0.747, 0.0853], ["Ge", 0.115, 0.3809, 0.0399], ["Ge", 0.3764, 0.1357, 0.0419], ["Ge", 0.1261, 0.8791, 0.0458], ["Ge", 0.368, 0.6231, 0.045], ["Ge", 0.6231, 0.3686, 0.0422], ["Ge", 0.8767, 0.1193, 0.0367], ["Ge", 0.6338, 0.8722, 0.0412], ["Ge", 0.8637, 0.6146, 0.043], ["Ge", 0.9746, 0.2739, 0.995], ["Ge", 0.2738, 0.9828, 0.006], ["Ge", 0.9993, 0.745, 0.0101], ["Ge", 0.2085, 0.5438, 0.0017], ["Ge", 0.5089, 0.2432, 0.9962], ["Ge", 0.7915, 0.9497, 0.9961], ["Ge", 0.4845, 0.7594, 0.0056], ["Ge", 0.7544, 0.476, 0.9977], ["Al", 0.1214, 0.7339, 0.8564], ["O", 0.1401, 0.0762, 0.6673], ["O", 0.4758, 0.0685, 0.6471], ["O", 0.1983, 0.0384, 0.8371], ["O", 0.3907, 0.3451, 0.4358], ["La", 0.1302, 0.064, 0.9042], ["O", 0.9845, 0.6211, 0.7374], ["O", 0.8582, 0.875, 0.4418], ["O", 0.9449, 0.0036, 0.8888], ["O", 0.5019, 0.0726, 0.4684], ["O", 0.7412, 0.9736, 0.9465], ["La", 0.1345, 0.7575, 0.7187], ["La", 0.096, 0.2611, 0.6367], ["O", 0.8377, 0.113, 0.8228], ["O", 0.7355, 0.7303, 0.6825], ["O", 0.15, 0.6606, 0.5963], ["O", 0.8945, 0.372, 0.7196], ["O", 0.0762, 0.2417, 0.8674], ["La", 0.3091, 0.0, 0.694], ["O", 0.493, 0.1195, 0.5595], ["La", 0.9985, 0.9929, 0.8135], ["O", 0.5436, 0.6297, 0.7164], ["O", 0.7688, 0.6364, 0.8576], ["O", 0.4035, 0.6491, 0.8831], ["O", 0.2447, 0.0131, 0.9562], ["O", 0.0115, 0.5077, 0.5552], ["O", 0.6577, 0.654, 0.6142], ["La", 0.8575, 0.2029, 0.887], ["O", 0.286, 0.6764, 0.471], ["O", 0.171, 0.8372, 0.892], ["Al", 0.5091, 0.1723, 0.6085], ["La", 0.8528, 0.4647, 0.5147], ["O", 0.3313, 0.7773, 0.5483], ["O", 0.7272, 0.1675, 0.7487], ["La", 0.6077, 0.4534, 0.6], ["O", 0.7008, 0.7052, 0.4618], ["O", 0.4692, 0.5834, 0.6468], ["O", 0.0291, 0.1737, 0.7686], ["O", 0.6715, 0.3895, 0.5379], ["O", 0.2673, 0.4952, 0.9568], ["O", 0.5147, 0.8257, 0.6579], ["La", 0.8592, 0.2849, 0.7836], ["O", 0.2004, 0.3441, 0.5841], ["O", 0.3837, 0.879, 0.445], ["O", 0.2017, 0.7373, 0.8108], ["La", 0.1381, 0.6609, 0.5228], ["Al", 0.8022, 0.8533, 0.661], ["O", 0.0082, 0.036, 0.5746], ["Al", 0.5884, 0.6861, 0.6637], ["O", 0.6568, 0.2183, 0.6162], ["O", 0.6718, 0.5274, 0.9588], ["O", 0.7227, 0.9857, 0.6667], ["La", 0.8459, 0.831, 0.8984], ["O", 0.5359, 0.4903, 0.4708], ["Al", 0.7906, 0.7006, 0.5939], ["O", 0.3139, 0.3859, 0.8799], ["O", 0.8767, 0.895, 0.7689], ["La", 0.761, 0.8427, 0.5122], ["O", 0.7762, 0.0513, 0.5301], ["O", 0.4471, 0.8743, 0.8499], ["La", 0.8697, 0.6955, 0.792], ["O", 0.902, 0.8375, 0.978], ["La", 0.4776, 0.6529, 0.5116], ["O", 0.5319, 0.3071, 0.7071], ["La", 0.4959, 0.2753, 0.8695], ["La", 0.2994, 0.5331, 0.8259], ["O", 0.4062, 0.3115, 0.8075], ["La", 0.1336, 0.4123, 0.9055], ["O", 0.2008, 0.0388, 0.5236], ["O", 0.5469, 0.0901, 0.826], ["O", 0.6646, 0.1801, 0.9032], ["O", 0.7486, 0.2072, 0.4666], ["O", 0.2845, 0.5721, 0.7227], ["Al", 0.0376, 0.5546, 0.6043], ["O", 0.7007, 0.5201, 0.7896], ["La", 0.1003, 0.4364, 0.7289], ["Al", 0.6071, 0.6209, 0.7645], ["O", 0.9523, 0.8664, 0.6748], ["O", 0.3207, 0.096, 0.7584], ["O", 0.5656, 0.8309, 0.5227], ["La", 0.3563, 0.8337, 0.9167], ["La", 0.0542, 0.8557, 0.613], ["O", 0.6838, 0.8927, 0.86], ["La", 0.311, 0.9116, 0.7969], ["O", 0.0281, 0.2308, 0.948], ["O", 0.3556, 0.3138, 0.5248], ["La", 0.5009, 0.1912, 0.7608], ["O", 0.6691, 0.754, 0.7816], ["Al", 0.6218, 0.0744, 0.9379], ["O", 0.7127, 0.4433, 0.6583], ["Al", 0.5543, 0.981, 0.8627], ["La", 0.8603, 0.5532, 0.6811], ["La", 0.4039, 0.9666, 0.5248], ["O", 0.4986, 0.714, 0.9559], ["O", 0.9754, 0.7859, 0.844], ["O", 0.8157, 0.3713, 0.8475], ["O", 0.4357, 0.3165, 0.6106], ["La", 0.5387, 0.2672, 0.5021], ["O", 0.2168, 0.8293, 0.6559], ["La", 0.2068, 0.2274, 0.8065], ["Al", 0.0589, 0.982, 0.5279], ["O", 0.6014, 0.1214, 0.9867], ["Al", 0.8553, 0.1487, 0.5006], ["O", 0.2184, 0.3234, 0.6889], ["O", 0.0207, 0.5526, 0.4701], ["O", 0.3405, 0.808, 0.7345], ["O", 0.1276, 0.9355, 0.7458], ["Al", 0.3453, 0.3818, 0.5715], ["O", 0.9187, 0.6501, 0.6182], ["O", 0.4602, 0.6318, 0.7861], ["O", 0.8709, 0.3938, 0.4388], ["O", 0.1552, 0.4215, 0.793], ["O", 0.3736, 0.8663, 0.9936], ["La", 0.5699, 0.7061, 0.8476], ["O", 0.0353, 0.8309, 0.532], ["O", 0.5057, 0.0071, 0.9119], ["La", 0.6951, 0.9755, 0.7777], ["O", 0.1295, 0.5836, 0.8699], ["O", 0.9077, 0.173, 0.6516], ["O", 0.8134, 0.8537, 0.606], ["Al", 0.5685, 0.9654, 0.674], ["Al", 0.7221, 0.491, 0.8441], ["O", 0.0997, 0.6501, 0.983], ["O", 0.7889, 0.6613, 0.5439], ["O", 0.8661, 0.3782, 0.9775], ["La", 0.9857, 0.0525, 0.7096], ["La", 0.396, 0.4196, 0.6807], ["O", 0.5398, 0.9964, 0.725], ["O", 0.4694, 0.3049, 0.9503], ["La", 0.8062, 0.079, 0.5982], ["O", 0.1785, 0.221, 0.4557], ["O", 0.9737, 0.0424, 0.4825], ["La", 0.473, 0.5154, 0.9322], ["La", 0.1521, 0.244, 0.5212], ["O", 0.405, 0.5268, 0.5658], ["O", 0.0374, 0.4681, 0.6479], ["La", 0.3494, 0.7152, 0.6137], ["Al", 0.3995, 0.6674, 0.7369], ["O", 0.9347, 0.2635, 0.5217], ["La", 0.7295, 0.2568, 0.6833], ["O", 0.5822, 0.468, 0.8664]]}, "definitions": "The barrier for holes is the channel's valence edge less the insulator's, and that for electrons is the insulator's conduction edge less the channel's. By our own rule, the glass's valence edge passes over one filled level for every 20 anions, which in oxides usually puts it 0.2 to 0.7 eV under the highest, and with nitrogen can put it further. Its conduction edge passes over up to as many empty levels that are spread over fewer than ten atoms.", "run_times": ["r²SCAN and HSE06 on the channel's crystal in our DFT code (8 atoms): 44 s on 16 vCPUs (Intel Xeon).", "melt, quench and vibrations of the glass with PET-MAD, 6 runs (100 atoms): 1,392 to 1,941 s each on 4 vCPUs (AMD EPYC).", "r²SCAN relaxation of the glass in our DFT code, 6 runs (100 atoms): 110 to 1,092 s each on 16 vCPUs (AMD EPYC, Intel Xeon).", "levels of the glass in our DFT code, once with HSE06 and twice with dielectric-dependent PBE0, 6 runs (100 atoms): 223 to 820 s each on 16 vCPUs (AMD EPYC, Intel Xeon).", "melt and quench of the insulator on the channel with PET-MAD, 10 runs (229 atoms): 606 to 1,008 s each on 16 vCPUs (AMD EPYC, Intel Xeon).", "r²SCAN relaxation of the stack in our DFT code, 10 runs (229 atoms): 385 to 1,187 s each on 16 vCPUs (Intel Xeon)."]}